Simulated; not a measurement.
{"formula": "Sr2PdSn3", "space_group": "Cm", "property": "orbital make-up of the electronic states", "method": {"name": "r²SCAN, with Löwdin's projections of the states", "program": "our DFT code", "known_error": "In our tests on 61 crystals, our DFT code and VASP agreed within 0.05 eV on a centre and 1 point on a share nine times in ten, but another choice of orbitals often changes a share by 10 to 60% of itself, and typically moves a centre by 0.1 eV, or by 0.3 for an early metal's d and 0.7 for a metal's p."}, "notes": ["Our DFT code projects the states on free atoms' orbitals, made orthogonal by Löwdin's method, and our own script averages over energy, so counts and shares are approximate.", "A shell's centre is the mean energy of the middle 80% of its filled states, over all its element's atoms, and its marks are the means around their 10% and 90% points. Its count includes its share of the bonds, so a formally empty shell has one too.", "Energies are from the Fermi level, and states are counted down to −12 eV, or −17 for Sn 5s and Sn 5p. A shell may have gaps between its marks, so its centre is a mean and needn't be a level. Weight in a distant band can pull a mark far out, and the centre too.", "Densities of states are of both spins, and are converged to about 5%, except beside narrow peaks and in dips. Those at the Fermi level are averaged over about 0.1 eV, so beside a steep edge they take in its tail.", "The rest of the states lies in shells that aren't named, such as most elements' outer s, or in no orbital, as between the atoms. Most metals' empty p shells aren't projected on, so their neighbours' counts and shares take in part of that weight.", "The empty d shell of Sr is projected on for the shares, and not for the counts.", "The d shell of Sr is wide enough to take in part of the neighbours' states, so its weight at the Fermi level can be too high.", "These states are calculated without spin–orbit coupling, which would split Sn 5p."], "structure": {"cell": {"a": 11.389, "b": 5.006, "c": 8.062, "beta": 133.72}, "sites": [["Sr", "2a", 0, 0, 0], ["Sr", "2a", 0.1056, 0, 0.6013], ["Pd", "2a", 0.3728, 0, 0.554], ["Sn", "2a", 0.3855, 0, 0.2163], ["Sn", "2a", 0.6814, 0, 0.9692], ["Sn", "2a", 0.7243, 0, 0.4016]], "relaxed_in": "r²SCAN", "starting_structure": "a calculated one from the Alexandria database"}, "values": {"filled_shells": {"Pd 4d": {"electrons_per_atom": 9.5, "centre_eV": -3.0, "lower_mark_eV": -3.8, "upper_mark_eV": -1.8}, "Sn 5s": {"electrons_per_atom": 1.6, "centre_eV": -7.48, "lower_mark_eV": -9.5, "upper_mark_eV": -2.9}, "Sn 5p": {"electrons_per_atom": 3.1, "centre_eV": -2.63, "lower_mark_eV": -5.8, "upper_mark_eV": -0.6}}, "states_at_the_fermi_level_per_eV_per_atom": 0.27, "mean_states_per_eV_per_atom_in_ranges_from_the_fermi_level": {"−1.5 to 0 eV": 0.44, "−0.3 to 0 eV": 0.27, "0 to 0.3 eV": 0.38, "0 to 1.5 eV": 0.51}, "shares_at_the_fermi_level_percent": {"Sn 5p": 52, "Sr 4d": 24, "Pd 4d": 8, "Sn 5s": 8, "the rest": 8}, "states_at_the_fermi_level_per_eV_per_atom_of_its_element": {"Sr 4d": 0.19, "Pd 4d": 0.14, "Sn 5s": 0.04, "Sn 5p": 0.28}}, "ground_state": {"method": "r²SCAN", "program": "our DFT code", "energy_above_hull_meV_per_atom": 63, "magnetic_order": "none"}, "notes_on_the_results": {"notes": ["Within 1.5 eV of the Fermi level the density of states, per eV and atom and averaged over about 0.1 eV, is highest (0.83) at −0.75 eV. It stays above half of that from −0.93 to −0.48 eV. Within 1.5 eV of the Fermi level it is lowest (0.27) at −0.05 eV."]}, "run_times": {"this_property": ["Our DFT code, r²SCAN single point with density of states, 2 runs (6 atoms, 8×8×8 k-mesh, 15×15×15 k-mesh for the density of states): 70 to 77 s each on 16 vCPUs (AMD EPYC).", "Of these, the runs added for the analysis of the shells (methods run: r²SCAN) used 21 vCPU-minutes.", "Of these, the runs added for the analysis of the Fermi level (methods run: r²SCAN) used 19 vCPU-minutes.", "A calculation may also rest on runs that weren't added for it."]}}